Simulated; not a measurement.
{"formula": "Ba2MgSbAs", "space_group": "Cmc2_1", "property": "infrared spectrum", "method": {"name": "r²SCAN+rVV10, from the harmonic vibrations at Γ and the Born charges, with the response to a field in r²SCAN", "program": "dft", "known_error": "In our tests of r²SCAN on 200 measured infrared and Raman lines of 41 crystals, half of the frequencies were within 1.6% and nine in ten within 7%, soft ones worst, but no intensity was compared with a measurement."}, "notes": ["By symmetry, the optical modes are 5A2, seen in Raman spectra alone; and 9A1 + 4B1 + 9B2, seen in both Raman and infrared spectra.", "Only a few kinds of bond are examined in naming a mode's motion, so it may also stretch others.", "The lines are at their harmonic, transverse frequencies. Stability away from Γ wasn't calculated. Intensities are areas, averaged over directions and for a mole of the formula as it's written. A relative one has the largest as 100, and is null where symmetry forbids the line. Brackets give the direction of the field that is absorbed. Only the main shares of the kinetic energy are given.", "The values leave out spin–orbit coupling.", "The remaining notes are on the crystal's structure and ground state.", "Without spin–orbit coupling, a narrow gap in r²SCAN+rVV10 of a compound of Sb, Te, Hg or Tl can be too wide as well as too narrow.", "With spin–orbit coupling a gap in r²SCAN+rVV10 is usually too narrow, so it needn't be nearer the real one than the gap without."], "caution": "Some of these results are doubtful; see the notes after them.", "structure": {"cell": {"a": 4.781, "b": 18.314, "c": 7.948}, "sites": [["Ba", "4a", 0, 0.0312, 0], ["Ba", "4a", 0, 0.1958, 0.2936], ["Mg", "4a", 0, 0.4087, 0.1375], ["Sb", "4a", 0, 0.1695, 0.723], ["As", "4a", 0, 0.4449, 0.7957]], "relaxed_in": "r²SCAN+rVV10", "starting_structure": "a calculated one from the Open Quantum Materials Database"}, "values": {"infrared_active_lines": 22, "strongest_line_cm-1": 127, "its_intensity_km_per_mol": 223, "total_intensity_km_per_mol": 1315, "highest_polar_longitudinal_frequency_cm-1": 269, "lines": [{"frequency_cm-1": 53, "symmetry": "A2", "relative_intensity": null, "raman_active": true, "kinetic_energy": "Ba 83%, Sb 16%"}, {"frequency_cm-1": 56, "symmetry": "B1 (∥ a)", "relative_intensity": 3, "raman_active": true, "kinetic_energy": "Ba 90%"}, {"frequency_cm-1": 58, "symmetry": "B2 (∥ b)", "relative_intensity": 3, "raman_active": true, "kinetic_energy": "Ba 57%, Sb 34%"}, {"frequency_cm-1": 65, "symmetry": "A1 (∥ c)", "relative_intensity": 0, "raman_active": true, "kinetic_energy": "Ba 60%, Sb 26%"}, {"frequency_cm-1": 67, "symmetry": "A1 (∥ c)", "relative_intensity": 6, "raman_active": true, "kinetic_energy": "Ba 74%, Sb 22%"}, {"frequency_cm-1": 70, "symmetry": "A1 (∥ c)", "relative_intensity": 1, "raman_active": true, "kinetic_energy": "Ba 81%"}, {"frequency_cm-1": 76, "symmetry": "A2", "relative_intensity": null, "raman_active": true, "kinetic_energy": "Ba 84%"}, {"frequency_cm-1": 88, "symmetry": "B2 (∥ b)", "relative_intensity": 9, "raman_active": true, "kinetic_energy": "Sb 53%, Ba 44%"}, {"frequency_cm-1": 93, "symmetry": "A2", "relative_intensity": null, "raman_active": true, "kinetic_energy": "Sb 64%, Ba 31%"}, {"frequency_cm-1": 94, "symmetry": "B2 (∥ b)", "relative_intensity": 53, "raman_active": true, "kinetic_energy": "Ba 70%, As 26%"}, {"frequency_cm-1": 98, "symmetry": "B1 (∥ a)", "relative_intensity": 28, "raman_active": true, "kinetic_energy": "Sb 67%, Ba 27%"}, {"frequency_cm-1": 100, "symmetry": "B2 (∥ b)", "relative_intensity": 18, "raman_active": true, "kinetic_energy": "Ba 82%"}, {"frequency_cm-1": 101, "symmetry": "A1 (∥ c)", "relative_intensity": 34, "raman_active": true, "kinetic_energy": "Sb 50%, Ba 47%"}, {"frequency_cm-1": 114, "symmetry": "A1 (∥ c)", "relative_intensity": 5, "raman_active": true, "kinetic_energy": "As 44%, Ba 33%, Mg 20%"}, {"frequency_cm-1": 119, "symmetry": "A1 (∥ c)", "relative_intensity": 25, "raman_active": true, "kinetic_energy": "Ba 42%, Sb 38%"}, {"frequency_cm-1": 122, "symmetry": "A2", "relative_intensity": null, "raman_active": true, "kinetic_energy": "As 98%"}, {"frequency_cm-1": 124, "symmetry": "A1 (∥ c)", "relative_intensity": 1, "raman_active": true, "kinetic_energy": "As 75%, Sb 21%"}, {"frequency_cm-1": 126, "symmetry": "B2 (∥ b)", "relative_intensity": 20, "raman_active": true, "kinetic_energy": "Sb 57%, Ba 29%"}, {"frequency_cm-1": 127, "symmetry": "B1 (∥ a)", "relative_intensity": 100, "raman_active": true, "kinetic_energy": "As 74%, Ba 26%"}, {"frequency_cm-1": 129, "symmetry": "B2 (∥ b)", "relative_intensity": 17, "raman_active": true, "kinetic_energy": "As 49%, Ba 36%"}, {"frequency_cm-1": 148, "symmetry": "B2 (∥ b)", "relative_intensity": 0, "raman_active": true, "kinetic_energy": "As 81%"}, {"frequency_cm-1": 153, "symmetry": "A1 (∥ c)", "relative_intensity": 90, "raman_active": true, "kinetic_energy": "Mg 64%, As 26%", "motion": "stretches Mg–As"}, {"frequency_cm-1": 184, "symmetry": "B2 (∥ b)", "relative_intensity": 10, "raman_active": true, "kinetic_energy": "Mg 72%", "motion": "stretches Mg–As"}, {"frequency_cm-1": 232, "symmetry": "B2 (∥ b)", "relative_intensity": 48, "raman_active": true, "kinetic_energy": "Mg 94%", "motion": "stretches Mg–As and Mg–Sb"}, {"frequency_cm-1": 242, "symmetry": "A1 (∥ c)", "relative_intensity": 21, "raman_active": true, "kinetic_energy": "Mg 89%", "motion": "stretches Mg–As and Mg–Sb"}, {"frequency_cm-1": 252, "symmetry": "B1 (∥ a)", "relative_intensity": 96, "raman_active": true, "kinetic_energy": "Mg 91%", "motion": "stretches Mg–Sb"}, {"frequency_cm-1": 254, "symmetry": "A2", "relative_intensity": null, "raman_active": true, "kinetic_energy": "Mg 92%", "motion": "stretches Mg–Sb"}]}, "ground_state": {"method": "r²SCAN+rVV10", "program": "dft", "energy_above_hull_meV_per_atom": 30, "magnetic_order": "none"}, "notes_on_the_results": {"notes": ["The second strongest line, at 252 cm⁻¹, is 96% as strong as the strongest, so a small error could make them change places.", "The Born charges, as means over directions and each element's atoms, are 2.40 for Ba, 1.73 for Mg, −3.14 for Sb and −3.39 for As. A line's dipole needn't follow from the mean Born charges, since their principal values run from 1.59 to 3.40 for Ba."]}, "run_times": {"this_property": ["r²SCAN+rVV10 finite-difference Γ-point phonons with their ground state (10 atoms, 60 k-points): 44 s on 16 vCPUs (AMD EPYC).", "r²SCAN DFPT permittivity and Born charges with their ground state (10 atoms, 60 k-points, 270-point k-mesh for the density and further k-points of its own for the field's response): 88 s on 16 vCPUs (AMD EPYC).", "Together these used 35 vCPU-minutes."]}}